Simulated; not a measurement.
{"formula": "MgO", "crystal": "MgO", "space_group": "Fm-3m", "property": "how much a point defect lowers the lattice thermal conductivity", "of": {"defect": "Cl on O's site", "site": "4b (0.5, 0.5, 0.5)", "charge": 1, "unpaired_electrons": 0, "guest's_distance_from_that_site_in_r²SCAN_Å": 0.0, "masses_amu": {"Cl": 35.4, "O": 16.0}, "1e20_per_cm3_as_percent_of_the_atoms": 0.092}, "series": ["Defects on O's site in MgO, at a charge of +1, as scatterers of heat", "Cl on O's site in MgO, at each charge, as a scatterer of heat", "Cl on O's site in different crystals, at a charge of +1, as a scatterer of heat"], "method": {"programs": "VASP 6.6.1 for the forces, phono3py 4.13 for three-phonon scattering and the Boltzmann equation, FourPhonon 1.3 for four-phonon scattering, and our own scripts for the sum over the three lowest branches, isotope scattering (by Tamura's formula), relaxations, force constants and T-matrix", "steps": ["The defect's spin and starting structure were taken from a separate search of ours in VASP, among several structures. By that search's energies in r²SCAN, set against HSE06's band edges, this is its stable charge for Fermi levels from 0 to 6.49 eV above the valence-band top, in a gap of 6.54 eV.", "It was relaxed in r²SCAN in supercells of 64 and 216 sites, and from r²SCAN's structure in HSE06 and in PBEsol in 64, each at that method's own lattice constants, in a uniform background charge. Since one k-point can distort a defect in the small supercell, r²SCAN relaxed it there with 4 symmetric ones, and the force that one alone then leaves was taken out of the other two methods' relaxations. Its distances and stretching constants are given for the large supercell in r²SCAN, and for the small one in the other two.", "In each of those, force constants were calculated for the guest and its first neighbours, and for any far-moved or spin-bearing atoms and their neighbours, by moves of ±0.02 Å, with symmetry used for equivalent atoms. In r²SCAN's small supercell that was done for the nearest 19 atoms, out to about the second neighbours, and every method takes the outer ones' part from there. HSE06 and PBEsol take the change from the small supercell to the large one from r²SCAN. Further out, to about 8 Å, the change in the force constants comes from the defect's strain and the pure crystal's third-order constants.", "Each phonon's rate of scattering is the T-matrix's, which holds to all orders for one defect in an endless crystal (after Mingo and others, 2010). It's averaged over the defect's orientations, multiplied by the concentration, and added to the phonon's other rates. A rate that is given for a frequency is a weighted mean over the phonons within about 12% of it, each scaled to it as the fourth power (or within about 20% and as the square, for the pure crystal's). So near a sharp resonance it can be far from the rate at that very frequency. Mass and bonds interfere, so their separate parts don't add up to the whole. A resonance here is a frequency at which one scattering channel's phase shift rises through an odd multiple of π/2, where that channel scatters as strongly as it can. It may be sharp or very broad, and is counted only if the shift goes on by at least 0.1π before it falls back. The shifts are found with the crystal's spectrum smoothed over about 0.2% of its highest frequency, so a resonance that needs a sharper feature of that spectrum, such as a flat band's edge, isn't counted. In 200 tests on coarser grids of frequencies and wavevectors, 96% gave the same result within 3%. In the others the lowest resonance moved by up to 60%, or was found on only one grid.", "The pure crystal was relaxed in each method, at 0 K and with no thermal expansion. HSE06's was relaxed in r²SCAN with the hybrid's change in the forces and stress added, as found in a supercell of 64 atoms.", "Its harmonic force constants come from moving each atom by ±0.02 Å, in r²SCAN in a supercell of 216 atoms. HSE06's and PBEsol's are those, plus the method's own difference from r²SCAN in 64 atoms. Each supercell has one k-point, away from Γ, and a cutoff of 420 eV. The dipoles' long-range part has VASP's Born charges in PBEsol, and the electronic permittivity in r²SCAN from our DFT code. It's multiplied by 1.01 in HSE06 and 0.92 in PBEsol, as fitted to their distant force constants.", "Its third- and fourth-order constants were fitted to the forces in small, randomly shaken supercells, in r²SCAN and in PBEsol. HSE06 has no fit of its own. It takes r²SCAN's, with the third order multiplied by 0.98, the ratio of the two methods' cubic forces in one shaken supercell.", "The conductivity is the lattice's alone, with three-phonon, four-phonon and natural isotope scattering, and is a mean over directions unless one is named. Relaxation times were summed over a mesh of 29,791 wavevectors, except in the three lowest branches, which our own script summed over 6,000 distinct ones that crowd towards Γ. There the three- and four-phonon rates are interpolated, with the three-phonon ones near Γ calculated on meshes two and four times as fine. For longer waves than were calculated, both are taken to fall as the square of the frequency. What the full solution of the Boltzmann equation adds to the relaxation times' result was taken from a mesh of 9,261 wavevectors, and the tunnelling between branches was added."], "known_error": "This method missed our pass mark against measurements at 300 K. For 11 impurities that give few free carriers, r²SCAN's added thermal resistivity is typically off by a factor of 1.6, either way, where the mark was 1.5. The worst three are off by 2.5 to 3, and the conductivity itself typically by 22%. Of 21 pairs of their samples that differ clearly, 15 are in the right order. A twelfth impurity gave no result. No oxide is in that check. It's much worse for dopants that give free carriers. For five in Si, 3C-SiC and GaN, the measured added resistivity is typically four times r²SCAN's, and can be far more, probably because the carriers' own scattering is left out. So these values aren't those of a crystal with that many free carriers. The change in the force constants is cut off beyond the nearest atoms, in every method alike. Against r²SCAN's own forces for a frozen sound wave, on ten dopants, that put the bonds' part of the scattering off by about 10% in the middle of the acoustic band, and by a typical factor of 1.5 (2.7 at worst) at the lowest frequencies tested, either way. Against published calculations of 12 defects, r²SCAN's added resistivity is within 40% for nine. For three shallow dopants it's about two to four times smaller than theirs, which we haven't explained."}, "results": {"r²SCAN": {"mean_conductivity_at_300_K_without_free_carriers_W_per_m_K": {"pure": 50.4, "1e17 per cm³": 50.3, "1e18 per cm³": 50.2, "1e19 per cm³": 48.8, "1e20 per cm³": 40.2, "1e21 per cm³": 22.8}, "defects_per_cm3_that_lower_it_by": {"a tenth": 3.8e+19, "half": 7.1e+20}, "with_1e20_defects_per_cm3": {"fall_at_300_K_percent": 20, "added_thermal_resistivity_at_300_K_m_K_per_kW": 5.0, "conductivity_at_300_K_with_part_of_the_scattering_W_per_m_K": {"the change of mass alone": 47.0, "the change of the bonds alone": 40.7}, "other_conductivities_W_per_m_K": {"at 200 K": {"pure": 81.8, "with_defects": 60.6}, "at 400 K": {"pure": 36.0, "with_defects": 30.4}, "at 600 K": {"pure": 22.3, "with_defects": 20.0}, "with boundaries that limit free paths to 20 nm, at 300 K": {"pure": 19.7, "with_defects": 16.4}, "with boundaries that limit free paths to 100 nm, at 300 K": {"pure": 32.9, "with_defects": 25.8}, "with boundaries that limit free paths to 1000 nm, at 300 K": {"pure": 44.2, "with_defects": 34.6}}, "below_which_half_of_the_heat_is_carried_by_relaxation_times_at_300_K": {"frequency_THz": {"pure": 6.9}, "free_path_nm": {"pure": 33}}, "mean_scattering_rates_of_phonons_at_300_K_per_ns": {"2 THz": {"by_the_defects": 0.11, "by_their_mass_alone": 0.057, "by_their_bonds_alone": 0.086, "in_the_pure_crystal": 55}, "3 THz": {"by_the_defects": 0.63, "by_their_mass_alone": 0.31, "by_their_bonds_alone": 0.6, "in_the_pure_crystal": 140}, "4 THz": {"by_the_defects": 2.5, "by_their_mass_alone": 1.1, "by_their_bonds_alone": 2.5, "in_the_pure_crystal": 300}, "6 THz": {"by_the_defects": 32, "by_their_mass_alone": 7.6, "by_their_bonds_alone": 26, "in_the_pure_crystal": 330}, "8 THz": {"by_the_defects": 170, "by_their_mass_alone": 20, "by_their_bonds_alone": 180, "in_the_pure_crystal": 370}, "12 THz": {"by_the_defects": 190, "by_their_mass_alone": 19, "by_their_bonds_alone": 200, "in_the_pure_crystal": 540}}}, "lowest_resonance": {"frequency_THz": 7.2}, "the_guest's_neighbours": [{"to": "6 Mg", "distance_Å": 2.31, "stretching_constant_eV_per_Å2": 5.4}], "O's_neighbours_in_the_pure_crystal": [{"to": "6 Mg", "distance_Å": 2.1, "stretching_constant_eV_per_Å2": 1.4}], "principal_stiffnesses_against_moving_that_atom_alone_eV_per_Å2": {"Cl": [15.2, 15.2, 15.2], "O in the pure crystal": [12.7, 12.7, 12.7]}}, "HSE06": {"mean_conductivity_at_300_K_without_free_carriers_W_per_m_K": {"pure": 51.2, "1e17 per cm³": 51.2, "1e18 per cm³": 51.1, "1e19 per cm³": 49.6, "1e20 per cm³": 40.9, "1e21 per cm³": 23.3}, "defects_per_cm3_that_lower_it_by": {"a tenth": 3.8e+19, "half": 7.2e+20}, "with_1e20_defects_per_cm3": {"fall_at_300_K_percent": 20, "added_thermal_resistivity_at_300_K_m_K_per_kW": 4.9, "conductivity_at_300_K_with_part_of_the_scattering_W_per_m_K": {"the change of mass alone": 47.9, "the change of the bonds alone": 41.4}, "other_conductivities_W_per_m_K": {"at 200 K": {"pure": 83.3, "with_defects": 61.7}, "at 400 K": {"pure": 36.7, "with_defects": 30.9}, "at 600 K": {"pure": 22.6, "with_defects": 20.3}, "with boundaries that limit free paths to 20 nm, at 300 K": {"pure": 19.8, "with_defects": 16.5}, "with boundaries that limit free paths to 100 nm, at 300 K": {"pure": 33.2, "with_defects": 26.0}, "with boundaries that limit free paths to 1000 nm, at 300 K": {"pure": 44.8, "with_defects": 35.0}}, "below_which_half_of_the_heat_is_carried_by_relaxation_times_at_300_K": {"frequency_THz": {"pure": 6.8}, "free_path_nm": {"pure": 34}}, "mean_scattering_rates_of_phonons_at_300_K_per_ns": {"2 THz": {"by_the_defects": 0.12, "by_their_mass_alone": 0.058, "by_their_bonds_alone": 0.093, "in_the_pure_crystal": 53}, "3 THz": {"by_the_defects": 0.67, "by_their_mass_alone": 0.31, "by_their_bonds_alone": 0.64, "in_the_pure_crystal": 130}, "4 THz": {"by_the_defects": 2.7, "by_their_mass_alone": 1.1, "by_their_bonds_alone": 2.6, "in_the_pure_crystal": 290}, "6 THz": {"by_the_defects": 35, "by_their_mass_alone": 7.7, "by_their_bonds_alone": 27, "in_the_pure_crystal": 330}, "8 THz": {"by_the_defects": 160, "by_their_mass_alone": 19, "by_their_bonds_alone": 180, "in_the_pure_crystal": 370}, "12 THz": {"by_the_defects": 190, "by_their_mass_alone": 20, "by_their_bonds_alone": 200, "in_the_pure_crystal": 540}}}, "lowest_resonance": {"frequency_THz": 7.1}, "the_guest's_neighbours": [{"to": "6 Mg", "stretching_constant_eV_per_Å2": 6.0}], "O's_neighbours_in_the_pure_crystal": [{"to": "6 Mg", "distance_Å": 2.1, "stretching_constant_eV_per_Å2": 1.3}], "principal_stiffnesses_against_moving_that_atom_alone_eV_per_Å2": {"Cl": [14.6, 14.6, 14.6], "O in the pure crystal": [12.8, 12.8, 12.8]}}, "PBEsol": {"mean_conductivity_at_300_K_without_free_carriers_W_per_m_K": {"pure": 50.5, "1e17 per cm³": 50.5, "1e18 per cm³": 50.4, "1e19 per cm³": 48.8, "1e20 per cm³": 39.6, "1e21 per cm³": 21.9}, "defects_per_cm3_that_lower_it_by": {"a tenth": 3.4e+19, "half": 6.2e+20}, "with_1e20_defects_per_cm3": {"fall_at_300_K_percent": 22, "added_thermal_resistivity_at_300_K_m_K_per_kW": 5.5, "conductivity_at_300_K_with_part_of_the_scattering_W_per_m_K": {"the change of mass alone": 46.9, "the change of the bonds alone": 40.2}, "other_conductivities_W_per_m_K": {"at 200 K": {"pure": 81.1, "with_defects": 58.7}, "at 400 K": {"pure": 36.2, "with_defects": 30.0}, "at 600 K": {"pure": 22.3, "with_defects": 19.8}, "with boundaries that limit free paths to 20 nm, at 300 K": {"pure": 20.0, "with_defects": 16.5}, "with boundaries that limit free paths to 100 nm, at 300 K": {"pure": 33.5, "with_defects": 25.9}, "with boundaries that limit free paths to 1000 nm, at 300 K": {"pure": 44.8, "with_defects": 34.3}}, "below_which_half_of_the_heat_is_carried_by_relaxation_times_at_300_K": {"frequency_THz": {"pure": 6.9}, "free_path_nm": {"pure": 30}}, "mean_scattering_rates_of_phonons_at_300_K_per_ns": {"2 THz": {"by_the_defects": 0.13, "by_their_mass_alone": 0.063, "by_their_bonds_alone": 0.11, "in_the_pure_crystal": 55}, "3 THz": {"by_the_defects": 0.77, "by_their_mass_alone": 0.35, "by_their_bonds_alone": 0.73, "in_the_pure_crystal": 150}, "4 THz": {"by_the_defects": 3.1, "by_their_mass_alone": 1.2, "by_their_bonds_alone": 3.0, "in_the_pure_crystal": 290}, "6 THz": {"by_the_defects": 47, "by_their_mass_alone": 9.3, "by_their_bonds_alone": 31, "in_the_pure_crystal": 310}, "8 THz": {"by_the_defects": 150, "by_their_mass_alone": 21, "by_their_bonds_alone": 160, "in_the_pure_crystal": 350}, "12 THz": {"by_the_defects": 190, "by_their_mass_alone": 20, "by_their_bonds_alone": 200, "in_the_pure_crystal": 550}}}, "lowest_resonance": {"frequency_THz": 6.9}, "the_guest's_neighbours": [{"to": "6 Mg"}], "O's_neighbours_in_the_pure_crystal": [{"to": "6 Mg", "distance_Å": 2.1, "stretching_constant_eV_per_Å2": 1.3}], "principal_stiffnesses_against_moving_that_atom_alone_eV_per_Å2": {"Cl": [13.8, 13.8, 13.8], "O in the pure crystal": [11.9, 11.9, 11.9]}}}, "structure": {"host": {"cell_in_Å": {"r²SCAN": {"a": 4.193}, "HSE06": {"a": 4.197}, "PBEsol": {"a": 4.208}}, "sites_in_r²SCAN": [["Mg", "4a", 0.0, 0.0, 0.0], ["O", "4b", 0.5, 0.5, 0.5]], "starting_structure": "a measured one from the Crystallography Open Database"}, "the_guest's_place_in_r²SCAN_as_fractions_of_the_cell": [0.5, 0.5, 0.5], "nearby_atoms_in_r²SCAN_in_Å_from_the_guest_with_x_along_a_and_y_in_the_plane_of_a_and_b": [["Cl", 0.0, 0.0, 0.0], ["Mg", 0.0, 0.0, -2.31], ["Mg", 0.0, -2.31, 0.0], ["Mg", 2.31, 0.0, 0.0], ["Mg", 0.0, 0.0, 2.31], ["Mg", -2.31, 0.0, 0.0], ["Mg", 0.0, 2.31, 0.0], ["O", 2.1, 2.1, 0.0], ["O", -2.1, -2.1, 0.0], ["O", -2.1, 0.0, -2.1], ["O", 0.0, 2.1, -2.1], ["O", 2.1, 0.0, 2.1], ["O", 0.0, -2.1, 2.1], ["O", 2.1, -2.1, 0.0], ["O", 0.0, -2.1, -2.1], ["O", 2.1, 0.0, -2.1], ["O", -2.1, 2.1, 0.0], ["O", -2.1, 0.0, 2.1], ["O", 0.0, 2.1, 2.1]]}, "notes": {"on all the methods": ["These values are for this defect alone, spread at random, with no clusters or precipitates. The higher concentrations may be far more than the crystal can dissolve.", "A charged defect comes with free carriers or with other defects that balance its charge, and their own scattering is left out, as is any heat that carriers conduct. For a shallow dopant, the free carriers can scatter more than the dopant does.", "The charge's pull on the ions is included only within the supercell. In 16 tests in r²SCAN, carrying it on to 11 Å by Coulomb's law typically raised the added resistivity by about 10% (from −4 to +21%), so it's probably a little low here, unless other charges screen that pull. The rates at the lowest frequencies typically rose by half, and at most nearly threefold, while some others fell. In 56 more tests it moved the lowest resonance by over 10% in about a tenth, and at most by a factor of two.", "Spin–orbit coupling is left out.", "In r²SCAN, the added resistivity at 1e20 per cm³ changes by 0.79% without the finest mesh of wavevectors, by relaxation times, and by 1.5% if the second neighbours' own force constants come from the strain alone.", "The pure crystal's own force constants and scattering rates were calculated once beforehand, in 138 core-hours, which the runs below leave out.", "VASP prints its BRMIX warning once in a charged cell's first, rough run, since that starts from neutral atoms' density. That one is harmless."]}, "run_times": ["r²SCAN relaxation in VASP, 2 runs (64 to 216 atoms): 427 to 912 s each on 32 vCPUs (AMD EPYC).", "r²SCAN relaxation in VASP (64 atoms): 61 s on 16 vCPUs (AMD EPYC).", "r²SCAN force constants in VASP (64 atoms): 1,175 s on 16 vCPUs (AMD EPYC).", "the change in the force constants, and the supercell's stability, 4 runs: 1 to 2 s each on 4 vCPUs (AMD EPYC, Intel Xeon).", "r²SCAN force constants in VASP (216 atoms): 2,519 s on 32 vCPUs (AMD EPYC).", "the T-matrix, and the Boltzmann equation in phono3py, 3 runs: 304 to 474 s each on 16 vCPUs (AMD EPYC, Intel Xeon).", "the scattering's phase shifts, for any resonances, 3 runs: 55 to 79 s each on 16 vCPUs (AMD EPYC).", "HSE06 relaxation in VASP (64 atoms): 192 s on 16 vCPUs (AMD EPYC).", "HSE06 force constants in VASP (64 atoms): 532 s on 16 vCPUs (Intel Xeon).", "PBEsol relaxation in VASP (64 atoms): 94 s on 16 vCPUs (AMD EPYC).", "PBEsol force constants in VASP (64 atoms): 175 s on 16 vCPUs (AMD EPYC)."]}